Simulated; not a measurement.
{"formula": "YPSe2S2", "space_group": "P-1", "property": "effective masses", "method": {"name": "r²SCAN+rVV10 without spin–orbit coupling or phonons, as the bare bands' conductivity masses, averaged over each edge's carriers at 300 K", "program": "The DFT code and BoltzTraP2 26.3.1", "known_error": "In our tests against HSE06 with spin–orbit coupling, r²SCAN's mean masses were 8% off for the electrons of 12 semiconductors and 13% off for the holes of nine, which were mostly too light."}, "notes": ["A carrier's mass is the harmonic mean over directions.", "The distance to the next band is the least at one k-point, among the states within 0.1 eV of the edge.", "Coordinates of k are in the reciprocal axes of the conventional cell.", "The remaining notes are on the crystal's structure and ground state.", "The gap in r²SCAN+rVV10 is typically 20 to 30% too narrow, by our tests."], "values": {"electron_mass_mₑ": 0.87, "electron_masses_by_direction_mₑ": {"at 21° from the normal to the bc plane": 0.49, "at 22° from b": 1.1, "at 20° from [1−11]": 1.9}, "electron_mass_within_layers_mₑ": 0.76, "electron_density_of_states_mass_mₑ": 1.5, "effective_density_of_conduction_states_at_300_K_per_cm3": 4.7e+19, "conduction_bottom_at": "near k = (0.09, 0.03, 0.3)", "distance_to_the_next_conduction_band_eV": 0.44, "hole_mass_mₑ": 1.6, "hole_masses_by_direction_mₑ": {"at 3° from the normal to the ac plane": 0.76, "at 14° from [101]": 2.3, "at 18° from [10−1]": 17}, "hole_mass_within_layers_mₑ": 1.4, "hole_density_of_states_mass_mₑ": 3.8, "effective_density_of_valence_states_at_300_K_per_cm3": 1.9e+20, "valence_top_at": "near k = (0.22, 0, 0.37)", "distance_to_the_next_valence_band_eV": 0.42}, "structure": {"cell": {"a": 6.489, "b": 6.548, "c": 7.028, "alpha": 88.51, "beta": 87.02, "gamma": 86.55}, "sites": [["Y", "2i", 0.2037, 0.2248, 0.0611], ["P", "2i", 0.2966, 0.7519, 0.7941], ["Se", "2i", 0.3724, 0.7629, 0.0995], ["Se", "2i", 0.4293, 0.2584, 0.393], ["S", "2i", 0.0972, 0.0034, 0.746], ["S", "2i", 0.1081, 0.5135, 0.7616]], "relaxed_in": "r²SCAN+rVV10", "starting_structure": "a calculated one from the Open Quantum Materials Database"}, "ground_state": {"method": "r²SCAN+rVV10", "program": "dft", "energy_above_hull_meV_per_atom": 5, "magnetic_order": "none"}, "run_times": {"this_property": ["r²SCAN+rVV10 single point with band energies, 5 runs (12 atoms, 36 k-points): from 10 s (bands at 98 k-points) to 18 s (bands at 320 k-points) on 16 vCPUs (AMD EPYC), summing to 71 s.", "r²SCAN+rVV10 single point with band energies (12 atoms, 36 k-points, bands at 2 k-points): 12 s on 4 vCPUs (AMD EPYC).", "BoltzTraP2, band interpolation and Boltzmann transport (12 atoms, 3 bands, 602 irreducible k-points): 7 s on 4 vCPUs (Intel Xeon).", "Together these used 20 vCPU-minutes."]}}